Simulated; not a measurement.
{"material": "amorphous Cu₇₅Zr₂₅", "nominal_atomic_percent": {"Cu": 75.0, "Zr": 25.0}, "how_its_cells_were_made": "The learned potential PET-MAD-S 1.6 cooled 6 melts of about 100 atoms (starting temperature 1700 to 1800 K) at 13 to 14 K/ps, with its pressure corrected to DFT's, to 45% of their starting temperature, and then to 300 K in a few ps. VASP, in r²SCAN at one k-point, without spin, then relaxed each glass's atoms and volume at 0 K. So fast a quench leaves more disorder than a real glass has, and the composition may really crystallise or unmix.", "cell": "Number 5 of 6. One cell's values scatter about the glass's.", "atoms_in_the_cell": {"Cu": 74, "Zr": 25}, "structure": {"method": "A learned potential's quench, relaxed in r²SCAN by VASP.", "cubic_cell_side_angstrom": 11.266, "positions_angstrom": {"Cu": [[2.64, 10.86, 7.49], [4.64, 0.36, 5.85], [6.44, 6.57, 1.25], [5.73, 6.85, 8.28], [10.32, 10.09, 8.37], [2.28, 8.45, 6.51], [4.82, 0.69, 8.23], [8.64, 0.48, 0.8], [7.02, 8.7, 9.11], [8.3, 4.25, 6.72], [0.31, 11.26, 3.78], [9.1, 7.97, 5.26], [0.54, 10.44, 6.18], [4.14, 4.8, 8.1], [4.83, 2.68, 3.86], [10.23, 10.08, 10.94], [10.6, 3.59, 10.49], [3.38, 7.19, 8.74], [11.04, 1.67, 5.48], [7.36, 6.56, 10.18], [9.87, 10.26, 2.32], [2.86, 4.16, 3.35], [2.9, 8.63, 2.86], [1.08, 3.95, 5.24], [7.97, 2.39, 8.31], [10.74, 6.12, 8.72], [9.63, 3.31, 1.54], [7.55, 10.8, 2.81], [2.73, 7.4, 11.15], [7.02, 3.64, 4.55], [7.77, 5.0, 2.56], [8.82, 4.57, 9.31], [9.51, 0.77, 7.35], [9.83, 6.48, 3.37], [6.72, 1.14, 4.56], [8.2, 9.43, 7.14], [3.23, 9.6, 9.68], [8.47, 2.45, 10.73], [7.17, 4.36, 0.2], [10.31, 1.19, 9.68], [9.49, 1.39, 3.19], [5.09, 8.16, 10.57], [10.45, 5.85, 5.9], [1.25, 2.23, 10.11], [6.11, 0.11, 0.83], [5.2, 4.16, 1.7], [3.93, 6.64, 1.91], [0.66, 2.53, 3.18], [1.08, 10.99, 9.91], [2.3, 11.17, 2.6], [2.67, 6.62, 4.41], [6.07, 5.31, 6.46], [7.95, 5.85, 4.89], [8.58, 2.09, 5.69], [0.19, 7.23, 11.07], [6.55, 10.02, 5.14], [6.59, 4.47, 8.76], [10.17, 8.09, 1.65], [3.42, 3.25, 10.28], [5.21, 8.68, 1.75], [2.98, 4.7, 0.96], [3.63, 4.24, 5.69], [6.58, 7.7, 5.88], [3.77, 10.44, 0.7], [4.19, 6.8, 6.34], [9.46, 8.08, 9.73], [0.86, 3.66, 1.07], [2.75, 10.14, 4.88], [3.28, 0.75, 10.11], [10.84, 8.17, 6.85], [7.02, 0.34, 6.97], [4.67, 8.42, 4.5], [5.46, 10.49, 10.02], [0.62, 0.94, 7.82]], "Zr": [[9.39, 5.86, 0.48], [1.71, 5.85, 6.96], [9.82, 3.92, 4.19], [4.92, 9.33, 7.35], [7.09, 2.32, 2.14], [7.96, 11.19, 9.46], [4.89, 5.53, 10.57], [2.71, 2.54, 7.81], [5.78, 2.16, 10.25], [3.27, 2.03, 1.46], [10.73, 3.45, 7.61], [8.4, 6.73, 7.61], [1.1, 6.12, 2.22], [1.24, 9.37, 0.98], [1.56, 5.14, 10.01], [1.05, 8.42, 8.96], [7.45, 8.12, 3.27], [2.5, 1.62, 4.85], [11.26, 1.02, 1.08], [0.39, 8.49, 4.19], [5.28, 5.64, 3.94], [4.88, 10.93, 3.2], [9.2, 10.71, 5.02], [5.74, 2.71, 6.73], [7.71, 9.01, 0.46]]}}, "density": {"method": "The volume that VASP's r²SCAN gave after the learned potential's quench.", "known_error": "Against 31 measured amorphous metals it was 3% high on average, and its root-mean-square error in a change was 9%.", "g_per_cm3": 8.11}, "resistivity": {"method": "Calculated by the Kubo–Greenwood formula, in r²SCAN without spin, by our plane-wave PAW DFT code, at 500 eV on a shifted 3×3×3 mesh. The formula's delta function is broadened to a half-width of 0.1 eV at 1/e of its height. The conductivity is averaged over the axes. The structure is VASP's relaxed one, with no thermal motion, so the temperature enters only by the Fermi function. Spin–orbit coupling, localisation beyond the cell, and a real sample's impurities, voids and surfaces are left out.", "known_error": "It narrowly missed our bar on 93 measured amorphous metals with under 40% of Mn, Fe and Co. It was about 10% low on average, and the root-mean-square error of the logarithm was 26% (32% among films), against 53% for one constant. By a split made afterwards, the 71 that are based on transition metals give 21% against 28%, with 83% of clearly different pairs in the right order, where our bar is 85%. All ten that measure over 300 µΩ cm came out at 0.4 to 0.7 of that. Only one of the 93 held nitrogen, and none was a boride or phosphide of an early transition metal.", "cautions": ["Some of these results are doubtful; see the notes after them."], "at_300_k_microohm_cm": 150.0, "at_other_broadenings_microohm_cm": {"0.05 eV": 151.0, "0.2 eV": 147.0, "0.4 eV": 148.0}, "notes_on_the_results": {"cautions": ["In this cell, Bragg reflections are stronger than in most of our glasses, and such partial order can lower the resistivity.", "Among the checked alloys that were calculated at 100 to 200 µΩ cm, one constant did as well as this method (22%), so a small difference from another such alloy may not be real."]}}, "density_of_states": {"method": "Our sums over the same levels, in r²SCAN without spin, by our plane-wave PAW DFT code, each broadened by exp(−x²/s²) with s = 0.15 eV, and counting both spins.", "known_error": "It wasn't checked against measurements. A measured Sommerfeld coefficient is larger than the bare one, by the electrons' coupling to vibrations and spins.", "at_the_fermi_level_per_ev_and_atom": 0.57}, "run_times": ["r²SCAN ground state and Kubo–Greenwood sums in our DFT code (99 atoms): 248 s on 16 vCPUs (AMD EPYC)."]}